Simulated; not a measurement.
{"material": "amorphous Al₆₃Li₂₇B₁₀ oxide", "family": "silicate glasses and oxynitrides", "design": {"base": "Al", "second": "B", "second_percent": 10, "third": "Li", "third_percent": 27, "fourth": null, "fourth_percent": 0, "nitrogen": 0}, "nominal_atomic_percent": {"Al": 28.25, "B": 4.48, "Li": 12.11, "O": 55.16}, "method": "One cell of this glass, which learned potentials quenched from the melt and DFT then relaxed. One cell's values scatter about the glass's. Springs kept the hot anions from pairing. So fast a quench leaves more disorder than a real glass has, and the composition may really crystallise or unmix. VASP then calculated the cells in r²SCAN+rVV10 at one k-point, without spin. A cell counts as relaxed if no force is over 0.15 eV/Å. A learned potential proposes how the ions follow a strain or a field, and directions in which it slides are pinned. That can leave one cell's modulus a fifth too high. The moduli are Voigt's averages, an upper bound. Neighbours are counted within 1.32 times the cation's usual distance to its three nearest anions, and their means are over the cations. The mean bond length averages each kind of bond's median. The formation energy is from the elements' crystals and molecules, whose runs had their own cutoff and k-meshes, with no correction. The electrons' responses are plain r²SCAN's. The spectrum is of independent electrons on a finer mesh, with the empty bands raised by HSE06's shift. Tauc's line is fitted where α is 30,000 to 200,000 per cm, and no gap is given where it ends well below the cells' lowest transitions. The index is at 633 nm, from ε∞ in a finite field, with that spectrum's dispersion.", "check_against_measurements": {"summary": "Against measurements on dense films and bulk glasses of oxides and oxynitrides, this method's mean error, and its root-mean-square error in a change, were: density 1% low and 5% (45 cases); Young's modulus 18% low and 21% (29 cases); index 1% high and 3% (34 cases); dielectric constant κ 3% low and 37% (76 cases); Tauc gap 13% low and 23% (31 cases, and 1 with no value). Over amorphous materials of all sorts, they were 1% high and 2% for 50 bond lengths, and 1% high and 13% for 53 coordination numbers. No formation energy or thermal conductivity was compared.", "properties": {"density": {"bar": "met", "least_change_taken_as_resolved": "12%"}, "Young's modulus": {"bar": "missed, with an error in a change of 21% (23% among films), against a bar of 11% and 64% for predicting no change", "least_change_taken_as_resolved": "26%"}, "refractive index": {"bar": "missed, with an error in a change of 4.1% among films, against a bar of 3.5% and 19% for predicting no change", "least_change_taken_as_resolved": "7%"}, "dielectric constant κ": {"bar": "missed, with an error in a change of 37% (45% among films), against a bar of 15% and 90% for predicting no change", "least_change_taken_as_resolved": "45%"}, "Tauc gap": {"bar": "missed, with an error in a change of 23%, against a bar of 9% and 39% for predicting no change", "least_change_taken_as_resolved": "26%"}, "mean bond length": {"bar": "missed, with an error in a change of 2.7% among films, against a bar of 2% and 22% for predicting no change", "least_change_taken_as_resolved": "4%"}, "mean coordination number": {"bar": "missed, with an error in a change of 13% (15% among films), against a bar of 10% and 69% for predicting no change", "least_change_taken_as_resolved": "17%"}}}, "atoms_in_the_cell": {"Al": 28, "B": 4, "Li": 12, "O": 54}, "density_g_per_cm3": 2.784, "youngs_modulus_gpa": 127.08, "mean_coordination": 4.136, "mean_bond_length_angstrom": 1.819, "formation_energy_ev_per_atom": -2.993, "bulk_modulus_gpa": 85.6, "shear_modulus_gpa": 50.727, "failures": [], "structure_from_the_learned_potential": {"cubic_cell_side_angstrom": 10.137, "positions_angstrom": {"Al": [[8.773, 5.7, 8.707], [3.69, 6.96, 0.305], [3.108, 0.83, 9.598], [5.091, 9.223, 1.851], [8.375, 8.872, 1.319], [8.284, 6.079, 5.791], [0.776, 3.514, 1.558], [7.272, 3.095, 8.579], [6.926, 7.107, 3.482], [1.043, 2.77, 5.055], [4.124, 1.883, 2.157], [6.641, 2.142, 1.54], [3.689, 3.86, 0.389], [3.534, 7.247, 3.298], [2.991, 3.15, 7.509], [0.227, 9.421, 9.304], [1.058, 8.367, 3.795], [3.059, 0.173, 4.45], [7.771, 0.379, 7.637], [5.778, 4.59, 6.737], [5.707, 9.018, 9.45], [4.677, 2.527, 4.949], [1.54, 0.498, 1.813], [9.149, 1.558, 3.173], [9.045, 1.607, 0.112], [5.82, 5.815, 9.149], [7.466, 3.82, 3.99], [0.518, 5.431, 3.609]], "B": [[2.962, 4.295, 3.222], [8.978, 9.575, 5.098], [2.133, 8.267, 7.49], [1.504, 6.385, 8.838]], "Li": [[4.562, 0.177, 7.02], [4.18, 7.273, 7.415], [0.754, 7.479, 1.295], [0.454, 3.661, 8.582], [0.915, 5.304, 6.584], [9.652, 8.188, 6.785], [8.246, 5.748, 1.615], [1.878, 0.458, 6.908], [5.348, 4.938, 2.255], [6.47, 0.711, 4.275], [6.856, 7.828, 6.874], [8.536, 3.089, 6.366]], "O": [[7.25, 1.963, 7.266], [7.308, 7.33, 5.135], [5.648, 6.22, 7.304], [9.141, 0.51, 8.841], [1.545, 0.129, 0.021], [1.754, 1.138, 5.119], [5.865, 4.077, 8.473], [4.436, 9.981, 0.034], [3.239, 8.891, 7.145], [9.911, 4.818, 2.164], [0.686, 1.935, 2.492], [3.131, 0.462, 2.676], [2.077, 6.837, 7.598], [5.64, 0.816, 2.3], [1.411, 3.387, 6.706], [3.105, 2.082, 0.682], [8.27, 7.598, 2.478], [1.742, 4.187, 4.075], [10.037, 8.699, 5.006], [8.458, 0.21, 4.107], [6.967, 5.322, 3.138], [7.455, 5.909, 9.84], [1.499, 6.806, 3.156], [4.512, 0.791, 5.192], [2.95, 4.086, 8.949], [2.768, 8.562, 4.369], [8.694, 4.007, 8.171], [8.586, 6.778, 7.361], [9.826, 5.651, 5.112], [7.306, 4.556, 5.749], [4.326, 3.597, 6.31], [7.375, 2.186, 10.07], [4.885, 7.485, 9.261], [3.7, 3.0, 3.531], [6.283, 2.629, 4.433], [0.961, 8.948, 7.781], [0.422, 5.606, 8.8], [5.372, 8.006, 3.259], [3.634, 8.015, 1.658], [0.715, 9.25, 2.382], [6.371, 9.507, 7.96], [0.141, 2.816, 0.087], [7.94, 2.753, 2.551], [5.201, 3.163, 1.37], [9.509, 8.265, 0.094], [8.751, 0.535, 1.493], [4.594, 5.451, 0.418], [6.615, 8.928, 0.81], [2.474, 4.21, 1.777], [3.8, 5.467, 3.398], [3.177, 1.43, 7.965], [2.023, 6.894, 9.975], [8.495, 9.64, 6.368], [9.425, 2.74, 4.647]]}}, "structure_relaxed_by_dft": {"cubic_cell_side_angstrom": 10.136, "positions_angstrom": {"Al": [[8.772, 5.698, 8.715], [3.69, 6.966, 0.303], [3.107, 0.835, 9.597], [5.088, 9.228, 1.851], [8.37, 8.872, 1.314], [8.275, 6.079, 5.798], [0.781, 3.51, 1.558], [7.264, 3.095, 8.586], [6.932, 7.112, 3.485], [1.04, 2.765, 5.057], [4.119, 1.884, 2.156], [6.633, 2.155, 1.544], [3.678, 3.866, 0.391], [3.551, 7.249, 3.299], [2.989, 3.158, 7.513], [0.225, 9.423, 9.301], [1.062, 8.352, 3.793], [3.058, 0.167, 4.45], [7.769, 0.38, 7.637], [5.774, 4.582, 6.738], [5.704, 9.02, 9.448], [4.677, 2.526, 4.95], [1.54, 0.494, 1.812], [9.148, 1.559, 3.167], [9.041, 1.608, 0.114], [5.815, 5.813, 9.147], [7.477, 3.816, 3.993], [0.51, 5.426, 3.615]], "B": [[2.961, 4.296, 3.233], [8.983, 9.573, 5.098], [2.142, 8.267, 7.486], [1.514, 6.377, 8.831]], "Li": [[4.579, 0.184, 7.022], [4.186, 7.277, 7.388], [0.753, 7.476, 1.294], [0.455, 3.657, 8.576], [0.934, 5.308, 6.573], [9.655, 8.178, 6.786], [8.244, 5.741, 1.607], [1.876, 0.453, 6.911], [5.355, 4.946, 2.25], [6.477, 0.708, 4.285], [6.856, 7.835, 6.881], [8.533, 3.083, 6.368]], "O": [[7.237, 1.962, 7.273], [7.316, 7.341, 5.135], [5.645, 6.213, 7.299], [9.136, 0.512, 8.84], [1.544, 0.131, 0.019], [1.753, 1.134, 5.117], [5.853, 4.072, 8.476], [4.429, 9.979, 0.03], [3.242, 8.907, 7.138], [9.912, 4.808, 2.167], [0.689, 1.932, 2.492], [3.13, 0.462, 2.676], [2.098, 6.833, 7.59], [5.635, 0.821, 2.293], [1.412, 3.384, 6.706], [3.104, 2.085, 0.68], [8.269, 7.603, 2.477], [1.736, 4.184, 4.085], [10.043, 8.695, 5.004], [8.463, 0.213, 4.104], [6.981, 5.323, 3.149], [7.449, 5.897, 9.846], [1.497, 6.793, 3.152], [4.515, 0.786, 5.183], [2.93, 4.097, 8.953], [2.773, 8.554, 4.365], [8.686, 4.006, 8.174], [8.569, 6.779, 7.371], [9.819, 5.658, 5.118], [7.302, 4.555, 5.75], [4.321, 3.593, 6.313], [7.373, 2.191, 10.078], [4.888, 7.485, 9.258], [3.697, 2.995, 3.535], [6.281, 2.635, 4.431], [0.964, 8.938, 7.789], [0.42, 5.612, 8.785], [5.378, 8.005, 3.254], [3.638, 8.019, 1.659], [0.727, 9.24, 2.381], [6.372, 9.504, 7.958], [0.142, 2.811, 0.091], [7.938, 2.751, 2.551], [5.192, 3.172, 1.371], [9.5, 8.266, 0.084], [8.756, 0.531, 1.491], [4.589, 5.452, 0.414], [6.612, 8.933, 0.808], [2.474, 4.211, 1.783], [3.802, 5.471, 3.416], [3.182, 1.443, 7.968], [2.024, 6.896, 9.971], [8.498, 9.644, 6.37], [9.422, 2.747, 4.642]]}}, "run_times": ["melt and quench on the learned potential PET-MAD-S 1.6 (with VASP's single points, to correct its pressure), 6 runs (98 to 103 atoms): 6,180 to 6,694 s each on 4 vCPUs (AMD EPYC).", "r²SCAN+rVV10 relaxation in VASP, 6 runs (98 to 103 atoms): 197 to 529 s each on 16 vCPUs (AMD EPYC, Intel Xeon).", "r²SCAN response to a field in VASP, 4 runs (98 to 103 atoms): 410 to 1,061 s each on 16 vCPUs (AMD EPYC, Intel Xeon).", "r²SCAN+rVV10 force constants in VASP, 4 runs (98 to 103 atoms): 444 to 762 s each on 16 vCPUs (AMD EPYC, Intel Xeon).", "r²SCAN+rVV10 elastic constants in VASP, 5 runs (98 to 103 atoms): 567 to 682 s each on 16 vCPUs (AMD EPYC).", "HSE06 levels in VASP, 4 runs (98 to 103 atoms): 50 to 125 s each on 16 vCPUs (AMD EPYC, Intel Xeon).", "r²SCAN optical spectrum in VASP, 4 runs (98 to 103 atoms): 362 to 496 s each on 16 vCPUs (AMD EPYC, Intel Xeon).", "r²SCAN+rVV10 elastic constants in VASP, with no result: 1,000 s on 16 vCPUs (AMD EPYC)."]}